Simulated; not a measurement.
{"material": "amorphous SiO₂/largely crystalline HfO₂ with an oxide layer of 75% Rb and 25% Ti", "family": "dipole layers between amorphous silica and largely crystalline hafnia", "design": {"dopant": "Ti", "codopant": "Rb", "share": 75}, "added_cations_1e14_per_cm2": {"Rb": 5.44, "Ti": 1.81}, "method": "Learned potentials made this structure. NEP89 quenched the two films, and PET-MAD relaxed them, and then, with every mass set to 25 u, melted the middle of the stack at 5000 K, held it at 3200 K for 4.5 ps, cooled it to 1400 K in 9 ps and then to 100 K, and relaxed it. r²SCAN at 500 eV (PAW, Γ point, dipole correction) then relaxed it for up to 12 steps, towards 0.12 eV/Å. Atoms tagged 0 stayed where the potentials put them, and those tagged 2 moved as one body. The undoped stacks' and crystalline oxides' values were calculated beforehand in the DFT code, with the same PAW files. A threshold shift is the vacuum step of a blank, which is the same stack with a layer of HfO₂, less this stack's.", "check_against_measurements": "This method missed its check: for six elements, differences between mean shifts were 0.32 V off, where 0.25 was allowed and predicting no change gives 0.44. That supports a large change's direction, and not its size. The other quantities are unchecked. No measured shift was compared for Rb. Measured with Ti alone, in other stacks: about +0.25 V for 1 nm of its oxide (Maeng et al., Applied Physics Letters 96, 082905, 2010).", "limits": "There is no silicon channel, gate metal or fixed charge, and the layer was put at the interface by hand. The potentials have no explicit long-range electrostatics. PET-MAD's energies favour large dipoles more than r²SCAN's do, so it probably exaggerates differences between layers. The slab's free faces can set its gap. The melt's height is fixed by an assumed volume for each oxide, which the added thickness mostly repeats.", "note": "This is one small glass. Its step scatters from glass to glass by 0.6 to 1.2 V, depending on the layer, so only the mean of many is a prediction. A state's shares are as the DFT code divides it among the atoms, and another division would give other shares.", "zero_of_the_shifts": "The blank only adds HfO₂ to HfO₂, which should shift nothing, yet its vacuum step lies 0.26 ± 0.05 V from that of the stack with no layer, for an unknown cause. So the zero of these shifts is unsure by about that much, and those from the blank were mostly more negative than the measured ones.", "threshold_shift_of_all_cells_V": {"mean": -1.564, "standard_error": 0.106, "cells": 126, "mean_from_the_stack_with_no_layer": -1.302}, "r2SCAN": {"vacuum_step_hafnia_less_silica_eV": 1.21, "slab_gap_eV": 2.677, "highest_filled_state_shares": {"Si": 0.0, "O": 0.91, "Hf": 0.05, "Rb": 0.05, "Ti": 0.0}, "lowest_empty_state_shares": {"Si": 0.07, "O": 0.33, "Hf": 0.0, "Rb": 0.01, "Ti": 0.58}, "threshold_shift_V": -3.185, "largest_force_left_eV_per_angstrom": 0.192, "dopants": {"Rb": {"effective_coordination_number": 5.46, "oxygen_bond_angstrom": 2.872, "share_of_its_oxygens_on_Si": 0.69, "share_of_its_oxygens_on_Hf": 0.42}, "Ti": {"effective_coordination_number": 4.04, "oxygen_bond_angstrom": 1.843, "share_of_its_oxygens_on_Si": 0.71, "share_of_its_oxygens_on_Hf": 0.14}}, "Si_O_Si_bridges": 43, "oxygens_on_one_Si": 10, "O_O_bonds": 0}, "structure_from_the_learned_potentials": {"cell_angstrom": [10.5, 10.5, 29.0], "elements": "Si Si O O O Si O Si Si O O Si O O Si O O O O O O Si O O Si Si Si Si O O O Si O O O O Si O Si O O O O O Si O O O Si O O Si O Si O O Si O O O Si O Si O O O O O Si O Si O O O O Hf O Hf O Hf O O Hf O Hf Hf O O Hf O O O Hf O Hf O Hf O O O Hf O Hf O Hf Hf O Hf O O O O O O O O O O O O Hf O O O O Hf Hf O O Hf O O O Hf Hf Hf O Hf O O Hf O O O Rb Rb O O O Ti O Rb O Rb Rb Ti O Rb O", "tags": "011011000100011110110110101111011001110111111100100100111010000011000100212111112222122221121212211111221112212111212121221212121222212221112211111111111111111", "positions_angstrom": [[5.265, 9.789, 6.126], [7.379, 5.923, 9.202], [2.908, 8.741, 11.834], [4.364, 3.748, 6.531], [10.436, 4.901, 11.371], [3.637, 7.465, 12.615], [2.082, 4.79, 7.182], [4.171, 7.804, 8.14], [0.012, 1.104, 6.853], [2.047, 0.71, 12.266], [4.382, 6.175, 7.859], [0.307, 8.926, 5.862], [2.952, 1.602, 7.336], [6.981, 0.854, 12.609], [9.18, 5.798, 11.904], [8.885, 5.442, 13.432], [5.162, 7.358, 12.01], [5.263, 8.869, 7.504], [9.132, 8.896, 16.293], [6.622, 2.923, 10.76], [6.665, 4.502, 8.652], [2.14, 10.028, 11.177], [1.763, 2.889, 9.072], [0.81, 10.486, 5.965], [5.612, 10.471, 12.429], [8.231, 9.89, 6.099], [10.278, 8.089, 10.637], [5.467, 8.09, 10.605], [3.11, 5.944, 12.209], [2.818, 2.134, 14.322], [0.596, 0.721, 8.352], [8.266, 4.36, 14.58], [7.818, 3.152, 13.544], [3.448, 6.298, 5.491], [4.139, 8.991, 5.2], [5.868, 9.632, 10.971], [3.067, 1.924, 12.797], [5.196, 3.684, 13.49], [2.056, 1.378, 8.67], [0.639, 9.406, 10.941], [9.084, 8.548, 9.652], [9.643, 7.391, 11.961], [8.134, 5.619, 10.642], [5.658, 7.028, 20.041], [0.575, 5.305, 9.936], [4.592, 1.346, 12.246], [1.498, 8.148, 5.071], [10.365, 4.466, 8.658], [3.754, 7.415, 15.794], [6.758, 9.815, 5.44], [2.825, 8.132, 7.281], [5.722, 3.541, 9.579], [8.307, 6.558, 7.951], [2.994, 7.885, 5.674], [4.101, 8.091, 9.7], [2.64, 0.316, 9.793], [3.198, 4.667, 11.179], [8.932, 0.849, 6.49], [0.446, 6.914, 9.741], [9.318, 9.075, 5.173], [3.603, 5.219, 6.751], [0.397, 2.699, 6.743], [4.455, 2.186, 7.138], [5.073, 0.924, 6.301], [4.567, 4.41, 10.317], [2.155, 5.105, 10.015], [5.297, 2.321, 8.537], [10.45, 8.149, 7.28], [1.056, 3.74, 7.852], [6.446, 7.196, 9.658], [9.045, 8.014, 8.11], [8.076, 9.159, 7.532], [2.075, 5.638, 23.869], [2.111, 9.758, 20.256], [9.071, 5.638, 23.866], [8.852, 8.687, 18.143], [7.398, 2.078, 18.171], [3.875, 5.856, 19.802], [9.19, 3.815, 15.736], [7.33, 0.688, 19.76], [9.064, 2.828, 23.925], [2.07, 0.387, 23.875], [0.322, 1.679, 23.503], [0.326, 0.426, 21.92], [9.078, 3.259, 18.525], [9.077, 9.517, 22.406], [9.076, 0.389, 23.877], [0.321, 3.152, 22.117], [3.823, 6.928, 23.502], [0.401, 4.517, 18.267], [9.024, 9.809, 20.16], [5.572, 8.077, 23.929], [7.377, 5.976, 19.681], [5.568, 0.387, 23.862], [2.23, 8.544, 18.466], [7.33, 0.42, 21.919], [2.074, 4.265, 22.398], [9.072, 4.504, 20.241], [2.079, 4.483, 20.314], [2.024, 1.76, 20.137], [5.564, 3.262, 18.507], [5.559, 9.761, 20.231], [9.068, 4.263, 22.4], [7.309, 5.674, 21.92], [0.306, 5.766, 19.832], [3.832, 0.646, 19.808], [3.813, 9.821, 18.277], [5.566, 4.267, 22.402], [2.075, 2.83, 23.926], [1.854, 7.003, 19.722], [2.073, 8.08, 23.928], [7.178, 9.914, 18.177], [0.401, 9.526, 18.309], [5.584, 1.799, 19.962], [7.327, 8.398, 22.117], [5.448, 3.215, 16.409], [5.568, 5.635, 23.88], [9.108, 1.833, 19.989], [3.811, 0.418, 21.914], [7.334, 4.544, 18.315], [5.573, 9.509, 22.398], [5.565, 2.828, 23.926], [5.04, 8.222, 16.348], [3.824, 8.394, 22.109], [3.751, 4.478, 18.358], [3.818, 1.678, 23.496], [2.074, 3.166, 18.728], [3.82, 3.142, 22.101], [5.558, 4.519, 20.221], [7.322, 6.927, 23.504], [0.326, 8.398, 22.107], [0.327, 5.675, 21.915], [7.315, 3.148, 22.107], [0.299, 0.551, 19.742], [0.326, 6.931, 23.498], [2.074, 9.516, 22.4], [3.827, 5.671, 21.918], [5.548, 8.447, 18.481], [4.053, 5.78, 15.691], [3.884, 7.268, 18.416], [7.318, 1.681, 23.498], [9.078, 8.078, 23.929], [2.342, 7.915, 16.477], [7.233, 7.35, 18.112], [0.918, 9.696, 14.968], [8.06, 0.997, 15.682], [9.302, 6.997, 19.416], [3.382, 7.679, 14.169], [0.353, 1.989, 18.174], [5.257, 4.461, 15.203], [5.232, 9.609, 13.648], [1.365, 4.517, 15.006], [6.933, 5.172, 15.068], [4.428, 0.58, 15.89], [7.206, 7.889, 14.656], [6.38, 2.638, 12.578], [2.784, 3.285, 11.898], [8.103, 0.709, 9.807], [3.726, 2.018, 18.254]]}, "structure_after_r2SCAN": {"cell_angstrom": [10.5, 10.5, 29.0], "elements": "Si Si O O O Si O Si Si O O Si O O Si O O O O O O Si O O Si Si Si Si O O O Si O O O O Si O Si O O O O O Si O O O Si O O Si O Si O O Si O O O Si O Si O O O O O Si O Si O O O O Hf O Hf O Hf O O Hf O Hf Hf O O Hf O O O Hf O Hf O Hf O O O Hf O Hf O Hf Hf O Hf O O O O O O O O O O O O Hf O O O O Hf Hf O O Hf O O O Hf Hf Hf O Hf O O Hf O O O Rb Rb O O O Ti O Rb O Rb Rb Ti O Rb O", "tags": "011011000100011110110110101111011001110111111100100100111010000011000100212111112222122221121212211111221112212111212121221212121222212221112211111111111111111", "positions_angstrom": [[5.265, 9.789, 6.126], [7.392, 5.894, 9.196], [2.912, 8.695, 11.77], [4.364, 3.748, 6.531], [10.435, 4.869, 11.369], [3.61, 7.374, 12.513], [2.082, 4.79, 7.182], [4.171, 7.804, 8.14], [0.012, 1.104, 6.853], [2.194, 0.684, 12.392], [4.382, 6.175, 7.859], [0.307, 8.926, 5.862], [2.952, 1.602, 7.336], [7.104, 0.694, 12.393], [9.149, 5.714, 11.937], [8.78, 5.272, 13.427], [5.149, 7.278, 11.94], [5.263, 8.869, 7.504], [8.947, 8.357, 15.984], [6.774, 2.854, 10.605], [6.665, 4.502, 8.652], [2.14, 10.028, 11.248], [1.749, 2.879, 9.058], [0.81, 10.486, 5.965], [5.714, 10.377, 12.298], [8.231, 9.89, 6.099], [10.274, 8.07, 10.704], [5.466, 8.024, 10.557], [3.103, 5.857, 12.101], [3.244, 2.496, 14.153], [0.596, 0.721, 8.352], [8.054, 4.124, 14.546], [7.898, 2.916, 13.441], [3.448, 6.298, 5.491], [4.139, 8.991, 5.2], [5.895, 9.552, 10.848], [3.26, 1.964, 12.664], [5.273, 3.645, 12.982], [2.056, 1.378, 8.67], [0.609, 9.412, 11.059], [9.12, 8.527, 9.657], [9.613, 7.318, 11.989], [8.134, 5.591, 10.634], [5.476, 6.534, 19.702], [0.58, 5.303, 9.946], [4.701, 1.254, 12.105], [1.498, 8.148, 5.071], [10.365, 4.466, 8.658], [3.607, 7.032, 15.626], [6.758, 9.815, 5.44], [2.825, 8.132, 7.281], [5.768, 3.513, 9.555], [8.307, 6.558, 7.951], [2.994, 7.885, 5.674], [4.081, 8.06, 9.688], [2.585, 0.343, 9.847], [3.22, 4.605, 11.07], [8.932, 0.849, 6.49], [0.483, 6.92, 9.802], [9.318, 9.075, 5.173], [3.603, 5.219, 6.751], [0.397, 2.699, 6.743], [4.455, 2.186, 7.138], [5.073, 0.924, 6.301], [4.6, 4.389, 10.233], [2.16, 5.08, 9.932], [5.297, 2.321, 8.537], [10.45, 8.149, 7.28], [1.056, 3.74, 7.852], [6.439, 7.155, 9.602], [9.045, 8.014, 8.11], [8.076, 9.159, 7.532], [1.927, 5.144, 23.496], [1.956, 9.279, 19.904], [8.923, 5.144, 23.492], [8.701, 8.188, 17.851], [7.237, 1.616, 17.771], [3.712, 5.354, 19.426], [8.932, 3.609, 15.765], [7.207, 0.235, 19.395], [8.916, 2.334, 23.552], [1.922, -0.107, 23.502], [0.174, 1.185, 23.13], [0.178, -0.068, 21.546], [8.911, 2.845, 18.052], [8.93, 9.023, 22.032], [8.928, -0.105, 23.504], [0.173, 2.658, 21.744], [3.675, 6.433, 23.128], [0.292, 4.054, 17.885], [8.885, 9.334, 19.784], [5.425, 7.583, 23.555], [7.21, 5.479, 19.343], [5.42, -0.107, 23.488], [2.068, 8.063, 18.21], [7.183, -0.074, 21.546], [1.926, 3.771, 22.024], [8.926, 4.019, 19.833], [1.941, 3.986, 19.932], [1.872, 1.275, 19.76], [5.425, 2.776, 18.141], [5.409, 9.293, 19.877], [8.92, 3.769, 22.026], [7.161, 5.18, 21.546], [0.162, 5.259, 19.485], [3.696, 0.178, 19.461], [3.645, 9.334, 17.96], [5.418, 3.773, 22.028], [1.927, 2.336, 23.553], [1.726, 6.497, 19.402], [1.925, 7.586, 23.554], [7.033, 9.436, 17.841], [0.264, 9.051, 17.942], [5.451, 1.326, 19.59], [7.18, 7.904, 21.743], [5.314, 2.716, 16.016], [5.42, 5.141, 23.506], [8.985, 1.362, 19.524], [3.663, -0.076, 21.541], [7.155, 4.083, 17.95], [5.426, 9.015, 22.025], [5.418, 2.334, 23.553], [4.906, 7.856, 16.097], [3.676, 7.9, 21.735], [3.601, 4.002, 17.948], [3.67, 1.184, 23.122], [1.931, 2.67, 18.352], [3.672, 2.648, 21.727], [5.404, 4.031, 19.836], [7.174, 6.433, 23.13], [0.178, 7.904, 21.733], [0.18, 5.181, 21.541], [7.168, 2.654, 21.733], [0.15, 0.097, 19.36], [0.178, 6.437, 23.124], [1.927, 9.022, 22.026], [3.679, 5.177, 21.544], [5.405, 7.979, 18.197], [3.847, 5.415, 15.358], [3.731, 6.771, 18.016], [7.171, 1.187, 23.124], [8.93, 7.583, 23.556], [2.123, 7.452, 16.195], [7.081, 6.872, 17.809], [0.572, 9.403, 15.026], [7.55, 0.366, 15.386], [9.185, 6.506, 19.048], [3.338, 7.568, 14.044], [0.261, 1.497, 17.728], [4.885, 3.948, 14.864], [5.34, 9.546, 13.54], [1.008, 4.731, 15.208], [6.615, 4.771, 14.864], [3.907, 0.096, 15.564], [6.964, 7.454, 14.452], [6.494, 2.513, 12.396], [2.794, 3.156, 11.64], [8.349, 0.71, 9.862], [3.593, 1.532, 17.887]]}, "run_times": ["melt and quench of 2 cells with the learned potential PET-MAD, 64 runs (159 atoms): 2,963 to 5,869 s each on 4 vCPUs (AMD EPYC, Intel Xeon).", "r²SCAN relaxation, 126 runs (159 atoms): 98 to 1,283 s each on 16 vCPUs (AMD EPYC, Intel Xeon).", "HSE06 single point, 4 runs (159 atoms): 597 to 708 s each on 16 vCPUs (AMD EPYC)."]}